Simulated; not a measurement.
{"formula": "KLa2NbO6", "space_group": "C2/m", "property": "refractive index and optical absorption", "method": {"name": "r²SCAN by independent particles, moved to HSE06's gap, without excitons, local fields, phonons or spin–orbit coupling", "program": "dft", "known_error": "In our tests on 54 crystals with direct gaps over 1.2 eV, it missed the refractive index measured below the gap by 3% on average, while Abbe numbers were about a quarter too high, and absorption near the edge was often only half the measured."}, "notes": ["r²SCAN misplaces the f levels of La, so the transitions from or to them are unreliable.", "The onsets share the error of HSE06's gap. In our tests on 35 oxides of early transition metals to which it gave over 4 eV, HSE06's gap was always wider than the measured one, mostly an edge of absorption, by 1.0 eV on average.", "Coordinates of k are in the reciprocal axes of the conventional cell.", "The remaining notes are on the crystal's structure and ground state.", "In a wide-gap oxide of Ti, V, Nb, Ta, Mo or W, the gap in r²SCAN is typically 0 to 15% below the measured edge of absorption, by our tests."], "values": {"refractive_index_at_long_wavelengths": 1.96, "electronic_permittivity": 3.85, "refractive_index_at_589_nm": 2.0, "refractive_index_at_589_nm_by_polarisation": {"at 29° from c": 1.98, "along b": 2.01, "at 13° from a": 2.01}, "birefringence_at_long_wavelengths": 0.021, "birefringence_at_589_nm": 0.023, "abbe_number": 37, "onset_of_direct_absorption_at_1_per_μm_eV": 5.53, "onset_above_band_gap_eV": 0.26, "onset_of_direct_absorption_at_10_per_μm_eV": 5.72, "direct_absorption_at_589_nm_per_μm": 0, "efficiency_of_an_ideal_solar_cell_0.5_μm_thick_by_direct_absorption_percent": 0.0}, "structure": {"cell": {"a": 12.763, "b": 5.788, "c": 8.9, "beta": 106.1}, "sites": [["K", "4i", 0.1149, 0, 0.4818], ["La", "4i", 0.1299, 0, 0.9279], ["La", "4i", 0.4105, 0, 0.7931], ["Nb", "4i", 0.3411, 0, 0.2973], ["O", "4g", 0, 0.2524, 0], ["O", "4i", 0.3224, 0, 0.4942], ["O", "8j", 0.0489, 0.2702, 0.7058], ["O", "8j", 0.2375, 0.2307, 0.1691]], "relaxed_in": "r²SCAN", "starting_structure": "a calculated one from the Materials Project"}, "ground_state": {"method": "r²SCAN", "program": "dft", "energy_above_hull_meV_per_atom": 0, "magnetic_order": "none"}, "notes_on_the_results": {"notes": ["Every transition is moved up by 1.04 eV, which makes the least direct gap 5.27 eV, as in HSE06. That is also its band gap, to within 0.02 eV.", "The transition across r²SCAN's least direct gap, at a point near k = (0.83, 0, 0.17), is weak: its Kane energy 2|p|²/m is 0.03 eV, as a mean over polarisations. That is summed over the 2 transitions within about 0.03 eV of the lowest. The first transition at that point whose mean Kane energy is 1 eV or more lies 1.64 eV higher.", "Some polarisation reaches 1 per μm at 5.30 eV, and at 5.62 eV all of them do, a spread of 0.32 eV. The first polarisation lies along b and the last at 7° from c, 90° apart. In between, the strongest absorption falls back to 0.95 per μm, at 5.47 eV.", "Up to 12 eV, the mean ε₂, smoothed, has peaks of 5.6 at 7.4 eV and 5.1 at 10.1 eV."]}, "run_times": {"this_property": ["HSE06 single point with band energies (20 atoms, 30 k-points, bands at 7 k-points): 29 s on 16 vCPUs (AMD EPYC).", "r²SCAN single point with independent-particle optics, 2 runs (20 atoms, 72 k-points): 31 s (1 k-point for the optics, 95 empty bands) and 12 min (124 empty bands) on 4 vCPUs (AMD EPYC).", "Together these used 58 vCPU-minutes."]}}